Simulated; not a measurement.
{"material": "OsB₂ on ZnO(10-10)", "family": "contacts to zinc oxide and gallium oxide", "design": {"semiconductor": "ZnO", "face": "(10-10)", "contact": "OsB2"}, "name": "OsB₂ on ZnO(10-10)", "semiconductor": "ZnO", "semiconductor_face": "(10-10)", "contact": "OsB2", "contact_structure": "relaxed from COD 1510804", "contact_space_group": "Pmmn", "spin": "none, so any magnetic order is left out", "terminating_element": null, "segregated_element": null, "method": "Periodic cells of alternating semiconductor and contact, each with two interfaces and its own orientation of the contact, which takes the strain. The learned potential PET-MAD chose each cell's endings and arrangement. Our DFT code then relaxed all but the semiconductor's middle in r²SCAN (PAW, 480 eV). A barrier joins r²SCAN's Fermi level to the bulk's HSE06 band edges through the electrostatic potential in that middle, with spin–orbit coupling in the valence edge. It and the interface energy are means of the cell's two interfaces. The interface energy is against the bulk semiconductor and the strained contact, whose strain energy is the learned potential's, at the chemical potentials given, which are in the middle of any range that is left free, and against the pure element for any added atoms. That with no reservoir has each cell at the potentials that favour it least, of those that the two crystals allow. A relaxation has settled once its forces are under 0.12 eV/Å and the next step promises under 0.03 eV, or once they are under 0.35 eV/Å and two steps have gained under 0.03 eV.", "check_against_measurements": {"summary": "This method failed its comparison with measurements on such contacts. Against published electron barriers of 28 contacts on ZnO and β-Ga₂O₃, it was 0.57 eV off (root mean square), and 0.28 eV too low on average. The difference between two contacts was 0.75 eV off, which is worse than the 0.25 eV of predicting none, as it makes barriers vary with the metal far more than measured ones do. Compounds and interface energies are unchecked. That comparison came before the search was made to favour stoichiometric faces, and a rerun of most of its cases was still worse than predicting none. The calculated gaps of ZnO and β-Ga₂O₃ are only 2.50 and 4.19 eV, against a measured 3.35 (as quoted in Allen's thesis, University of Canterbury, 2008) and 4.88 (as quoted by Mock et al., Physical Review B 96, 245205, 2017), so hole barriers are probably too low. So these values are this method's, and aren't known to be a real contact's.", "properties": {}}, "notes": ["with one cell, the barrier is that of the arrangement found, and another search could give a different one", "every interface is clean and at 0 K; the search lets the outer 3 to 4 Å of each crystal mix, which for a reactive metal can take up most or all of the contact, as that may be only 11 Å thick", "the search is short and can miss the lowest arrangement, and the barriers have no image lowering or band bending", "the k-mesh is shifted to leave out the zone's centre, so states at a band's very edge aren't sampled; a negative barrier means that the Fermi level lies in the band, and its size is rough", "VASP supplied the band edges' small steps from the k-mesh to the true extrema, and the spin–orbit shift", "in choosing the cells, any more or less O than a stoichiometric face has was priced at whichever end of the semiconductor's range of chemical potentials favours it least"], "caution": "Some of these results are doubtful; see the notes after them.", "electron_barrier_eV": -0.14, "hole_barrier_eV": 2.64, "hse06_band_gap_eV": 2.5, "interface_energy_J_per_m2": 1.68, "interface_energy_with_no_reservoir_J_per_m2": 1.73, "values_are": "means over the cells", "cells_without_a_result": 0, "barrier_standard_error_eV": 0.27, "barrier_standard_error_is": "from the 0.27 eV by which such a contact's cells usually scatter", "chemical_potentials_against_the_elements_eV": {"Zn": -1.64, "O": -1.64, "Os": -0.35, "B": -0.17}, "cells": [{"contact_face": "(111)", "contact_strains_percent": [-0.3, -2.6], "area_angstrom2": 50.8, "formula": "B42O45Os20Zn45", "electron_barrier_eV": -0.14, "hole_barrier_eV": 2.64, "interface_energy_J_per_m2": 1.68, "rough_electron_barriers_at_the_semiconductors_upper_and_lower_faces_from_the_field_in_its_middle_eV": [-0.24, -0.04], "k_mesh": [4, 4, 1], "largest_force_eV_per_angstrom": 0.1, "relaxation_settled": true, "thickest_mixed_layer_angstrom": 0.0, "contact_atoms": 62, "contact_atoms_over_3.6_angstrom_from_the_semiconductors": 36, "structure_from_the_learned_potential": {"lattice_angstrom": [[3.239, 5.226, 0.0], [-6.478, 5.226, 0.0], [-1.743, -0.195, 33.019]], "species": ["Os", "Os", "B", "B", "B", "B", "B", "B", "Os", "Os", "B", "B", "Os", "Os", "B", "B", "B", "B", "B", "Zn", "Zn", "Zn", "O", "O", "O", "O", "O", "O", "Zn", "Zn", "Zn", "Zn", "Zn", "O", "O", "Zn", "O", "O", "O", "O", "Zn", "Zn", "Zn", "Zn", "O", "Zn", "O", "Zn", "O", "Zn", "O", "Zn", "O", "Zn", "O", "Zn", "O", "Zn", "O", "Zn", "O", "Zn", "O", "Zn", "O", "Zn", "O", "Zn", "O", "Zn", "O", "Zn", "O", "Zn", "O", "Zn", "O", "Zn", "O", "Zn", "O", "Zn", "O", "Zn", "O", "Zn", "O", "Zn", "O", "Zn", "O", "O", "Zn", "Zn", "Zn", "O", "O", "Zn", "Zn", "O", "O", "Zn", "O", "O", "O", "Zn", "Zn", "O", "Zn", "B", "B", "B", "B", "Os", "B", "Os", "B", "B", "Os", "Os", "B", "B", "B", "B", "B", "B", "Os", "Os", "B", "B", "Os", "Os", "B", "B", "B", "B", "Os", "Os", "B", "B", "B", "B", "Os", "Os", "B", "B", "B", "B", "Os", "Os", "B", "B"], "cartesian_positions_angstrom": [[1.713, 5.828, -14.659], [-3.153, 5.829, -14.661], [0.188, 7.378, -14.619], [-4.64, 7.376, -14.576], [0.147, 4.495, -14.063], [-4.735, 4.506, -14.021], [-3.043, 3.792, -13.744], [1.822, 3.798, -13.707], [-1.49, 7.642, -13.296], [0.219, 2.431, -13.15], [0.179, 6.21, -13.082], [-4.625, 6.152, -12.928], [-1.471, 4.801, -12.785], [-3.118, 9.982, -12.583], [1.796, 6.307, -12.515], [-2.988, 6.268, -12.496], [1.752, 3.286, -11.815], [-1.335, 3.118, -11.599], [-1.963, 8.528, -11.446], [-4.895, 5.486, -10.55], [1.751, 5.438, -10.478], [-1.653, 5.436, -10.431], [1.632, 3.124, -10.433], [-1.588, 2.859, -10.294], [-1.672, 8.313, -10.147], [0.062, 5.727, -9.419], [-3.304, 5.806, -9.396], [0.058, 0.609, -9.274], [0.004, 7.681, -9.278], [0.081, 2.546, -9.255], [-3.34, 7.759, -9.211], [-3.258, 5.181, -7.496], [0.017, 5.208, -7.49], [-3.237, 3.198, -7.507], [0.018, 3.228, -7.474], [-3.232, 10.429, -7.43], [-3.263, 8.443, -7.439], [-1.625, 5.824, -6.592], [1.614, 5.849, -6.545], [-4.841, 5.828, -6.531], [-1.616, 2.601, -6.52], [-1.617, 7.804, -6.521], [-4.87, 7.8, -6.474], [-1.619, 5.238, -4.671], [-1.619, 3.255, -4.688], [-4.856, 5.217, -4.64], [-1.618, 8.463, -4.69], [1.617, 5.238, -4.653], [1.618, 3.259, -4.664], [-3.239, 2.62, -3.74], [0.0, 5.866, -3.74], [-3.239, 7.846, -3.74], [-3.239, 5.866, -3.74], [0.0, 2.62, -3.74], [0.0, 0.64, -3.74], [0.0, 5.233, -1.87], [0.0, 3.253, -1.87], [-3.239, 5.233, -1.87], [-3.239, 3.253, -1.87], [0.0, 0.008, -1.87], [-3.239, 8.479, -1.87], [-1.619, 2.62, -0.935], [1.619, 5.866, -0.935], [-1.619, 7.846, -0.935], [-1.619, 5.866, -0.935], [1.619, 2.62, -0.935], [-4.858, 5.866, -0.935], [1.619, 5.233, 0.935], [1.619, 3.253, 0.935], [-1.619, 5.233, 0.935], [-1.619, 3.253, 0.935], [-4.858, 5.233, 0.935], [-1.619, 8.479, 0.935], [0.0, 2.62, 1.87], [0.0, 0.64, 1.87], [-3.239, 2.62, 1.87], [0.0, 5.866, 1.87], [-3.239, 7.846, 1.87], [-3.239, 5.866, 1.87], [0.0, 0.008, 3.74], [-3.239, 8.479, 3.74], [0.0, 5.233, 3.74], [0.0, 3.253, 3.74], [-3.239, 5.233, 3.74], [-3.239, 3.253, 3.74], [1.615, 2.616, 4.647], [-4.86, 5.86, 4.699], [-1.612, 2.604, 4.619], [1.61, 5.85, 4.708], [-1.621, 7.83, 4.619], [-1.614, 5.851, 4.711], [-1.592, 3.222, 6.495], [-1.61, 5.188, 6.557], [1.587, 5.232, 6.562], [-4.881, 5.215, 6.553], [-1.598, 8.463, 6.503], [1.619, 3.262, 6.53], [0.011, 7.735, 7.3], [-3.228, 7.822, 7.363], [-3.242, 5.856, 7.472], [-0.015, 0.689, 7.484], [0.008, 2.668, 7.461], [-0.033, 5.786, 7.65], [-2.892, 3.343, 9.049], [-3.169, 8.726, 9.112], [2.893, 5.503, 9.312], [-3.118, 5.39, 9.333], [0.181, 3.278, 9.359], [0.052, 5.372, 9.6], [-2.522, 2.722, 10.135], [-3.322, 8.188, 10.304], [0.052, 2.762, 10.587], [-1.636, 5.08, 11.279], [-1.521, 1.311, 11.302], [-3.195, 10.199, 11.385], [-3.186, 6.514, 11.49], [0.01, 5.163, 11.844], [-4.812, 5.109, 11.864], [1.625, 3.656, 12.009], [-3.155, 3.674, 12.096], [-1.604, 7.524, 12.486], [0.014, 2.284, 12.486], [0.094, 6.824, 12.793], [-4.774, 6.807, 12.835], [-4.842, 3.93, 13.398], [-0.006, 3.931, 13.381], [-1.491, 5.505, 13.438], [0.11, 0.273, 13.462], [1.709, 4.119, 14.126], [-3.126, 4.122, 14.171], [-3.247, 7.774, 14.122], [-1.609, 2.516, 14.13], [0.012, 6.434, 14.672], [-4.862, 6.442, 14.695], [1.729, 5.75, 14.975], [-3.136, 5.757, 14.959], [0.106, 4.429, 15.536], [-4.746, 4.429, 15.556], [1.624, 2.851, 15.544], [-3.226, 2.836, 15.534], [-3.158, 8.279, 16.265], [-1.529, 3.034, 16.262], [-1.638, 6.681, 16.239], [-0.018, 1.469, 16.281], [1.599, 5.369, 16.844], [-3.254, 5.352, 16.839], [-3.161, 9.909, 17.127], [-1.526, 4.674, 17.112], [1.709, 3.368, 17.684], [-3.134, 3.33, 17.674], [-3.254, 6.985, 17.606], [-1.614, 1.769, 17.704]]}, "structure_relaxed_in_r2scan": {"lattice_angstrom": [[3.239, 5.226, 0.0], [-6.478, 5.226, 0.0], [-1.788, -0.205, 33.0]], "species": ["Os", "Os", "B", "B", "B", "B", "B", "B", "Os", "Os", "B", "B", "Os", "Os", "B", "B", "B", "B", "B", "Zn", "Zn", "Zn", "O", "O", "O", "O", "O", "O", "Zn", "Zn", "Zn", "Zn", "Zn", "O", "O", "Zn", "O", "O", "O", "O", "Zn", "Zn", "Zn", "Zn", "O", "Zn", "O", "Zn", "O", "Zn", "O", "Zn", "O", "Zn", "O", "Zn", "O", "Zn", "O", "Zn", "O", "Zn", "O", "Zn", "O", "Zn", "O", "Zn", "O", "Zn", "O", "Zn", "O", "Zn", "O", "Zn", "O", "Zn", "O", "Zn", "O", "Zn", "O", "Zn", "O", "Zn", "O", "Zn", "O", "Zn", "O", "O", "Zn", "Zn", "Zn", "O", "O", "Zn", "Zn", "O", "O", "Zn", "O", "O", "O", "Zn", "Zn", "O", "Zn", "B", "B", "B", "B", "Os", "B", "Os", "B", "B", "Os", "Os", "B", "B", "B", "B", "B", "B", "Os", "Os", "B", "B", "Os", "Os", "B", "B", "B", "B", "Os", "Os", "B", "B", "B", "B", "Os", "Os", "B", "B", "B", "B", "Os", "Os", "B", "B"], "cartesian_positions_angstrom": [[1.764, 5.896, -14.676], [-3.11, 5.854, -14.68], [0.217, 7.433, -14.59], [-4.578, 7.421, -14.559], [0.212, 4.554, -14.047], [-4.684, 4.54, -13.973], [-3.002, 3.808, -13.671], [1.875, 3.85, -13.717], [-1.494, 7.674, -13.295], [0.267, 2.475, -13.178], [0.244, 6.309, -13.053], [-4.559, 6.211, -12.939], [-1.424, 4.827, -12.777], [-3.08, 10.035, -12.57], [1.857, 6.433, -12.483], [-2.952, 6.245, -12.449], [1.753, 3.345, -11.813], [-1.514, 3.057, -11.694], [-1.926, 8.611, -11.432], [-4.896, 5.554, -10.561], [1.749, 5.439, -10.51], [-1.685, 5.418, -10.42], [1.625, 3.16, -10.418], [-1.666, 2.926, -10.314], [-1.67, 8.382, -10.116], [0.047, 5.719, -9.401], [-3.316, 5.864, -9.354], [0.035, 0.669, -9.269], [-0.023, 7.672, -9.304], [0.015, 2.612, -9.334], [-3.342, 7.818, -9.23], [-3.272, 5.187, -7.514], [0.015, 5.214, -7.504], [-3.248, 3.202, -7.5], [0.004, 3.235, -7.489], [-3.238, 10.461, -7.462], [-3.272, 8.472, -7.424], [-1.633, 5.83, -6.58], [1.606, 5.858, -6.529], [-4.848, 5.839, -6.517], [-1.621, 2.606, -6.542], [-1.629, 7.809, -6.537], [-4.886, 7.81, -6.502], [-1.62, 5.238, -4.691], [-1.619, 3.254, -4.679], [-4.856, 5.217, -4.658], [-1.619, 8.461, -4.678], [1.618, 5.234, -4.669], [1.616, 3.254, -4.658], [-3.239, 2.62, -3.74], [0.0, 5.866, -3.74], [-3.239, 7.846, -3.74], [-3.239, 5.866, -3.74], [0.0, 2.62, -3.74], [0.0, 0.64, -3.74], [0.0, 5.233, -1.87], [0.0, 3.253, -1.87], [-3.239, 5.233, -1.87], [-3.239, 3.253, -1.87], [0.0, 0.008, -1.87], [-3.239, 8.479, -1.87], [-1.619, 2.62, -0.935], [1.619, 5.866, -0.935], [-1.619, 7.846, -0.935], [-1.619, 5.866, -0.935], [1.619, 2.62, -0.935], [-4.858, 5.866, -0.935], [1.619, 5.233, 0.935], [1.619, 3.253, 0.935], [-1.619, 5.233, 0.935], [-1.619, 3.253, 0.935], [-4.858, 5.233, 0.935], [-1.619, 8.479, 0.935], [0.0, 2.62, 1.87], [0.0, 0.64, 1.87], [-3.239, 2.62, 1.87], [0.0, 5.866, 1.87], [-3.239, 7.846, 1.87], [-3.239, 5.866, 1.87], [0.0, 0.008, 3.74], [-3.239, 8.479, 3.74], [0.0, 5.233, 3.74], [0.0, 3.253, 3.74], [-3.239, 5.233, 3.74], [-3.239, 3.253, 3.74], [1.617, 2.621, 4.68], [-4.862, 5.864, 4.68], [-1.61, 2.598, 4.636], [1.61, 5.845, 4.7], [-1.623, 7.83, 4.639], [-1.614, 5.851, 4.689], [-1.596, 3.218, 6.494], [-1.62, 5.186, 6.554], [1.589, 5.238, 6.586], [-4.886, 5.217, 6.557], [-1.605, 8.466, 6.498], [1.631, 3.267, 6.544], [-0.004, 7.742, 7.321], [-3.224, 7.825, 7.437], [-3.246, 5.857, 7.443], [-0.014, 0.703, 7.466], [0.006, 2.68, 7.496], [-0.047, 5.79, 7.619], [-2.86, 3.331, 9.066], [-3.008, 8.771, 9.126], [2.958, 5.524, 9.333], [-3.112, 5.416, 9.334], [0.216, 3.293, 9.35], [0.038, 5.381, 9.623], [-2.396, 2.633, 10.061], [-3.166, 8.25, 10.347], [0.096, 2.772, 10.598], [-1.649, 5.131, 11.257], [-1.533, 1.322, 11.299], [-3.213, 10.172, 11.393], [-3.194, 6.548, 11.486], [-0.022, 5.159, 11.849], [-4.85, 5.112, 11.898], [1.622, 3.669, 12.011], [-3.192, 3.696, 12.093], [-1.613, 7.554, 12.468], [0.008, 2.29, 12.499], [0.074, 6.851, 12.755], [-4.797, 6.827, 12.832], [-4.86, 3.944, 13.398], [-0.029, 3.946, 13.364], [-1.495, 5.539, 13.454], [0.098, 0.288, 13.5], [1.676, 4.135, 14.116], [-3.148, 4.143, 14.135], [-3.256, 7.8, 14.116], [-1.632, 2.542, 14.118], [0.003, 6.462, 14.663], [-4.845, 6.46, 14.694], [1.69, 5.778, 14.976], [-3.148, 5.77, 14.955], [0.093, 4.438, 15.544], [-4.747, 4.431, 15.573], [1.623, 2.868, 15.539], [-3.225, 2.854, 15.526], [-3.167, 8.308, 16.258], [-1.545, 3.069, 16.253], [-1.645, 6.722, 16.208], [-0.032, 1.507, 16.233], [1.618, 5.389, 16.826], [-3.238, 5.379, 16.819], [-3.167, 9.937, 17.125], [-1.544, 4.708, 17.11], [1.721, 3.388, 17.667], [-3.136, 3.349, 17.682], [-3.229, 7.006, 17.614], [-1.586, 1.796, 17.69]]}}], "notes_on_the_results": {"notes": ["at electron barriers under 0.37 eV the Fermi level is inside r²SCAN's own conduction band, whose electrons may hold the barrier up", "the search could add or remove atoms at the chemical potentials given, as if from a reservoir, and the interface energy includes what that gained; had the two crystals been their only source, with pure elements left over, the same cells would give 1.73 J/m², or less if those elements reacted in turn"]}, "run_times": ["structure search with the learned potential PET-MAD, 4 runs (152 to 242 atoms): 953 to 1,401 s each on 16 vCPUs (AMD EPYC).", "r²SCAN relaxation in our DFT code (152 atoms): 181 s on 16 vCPUs (Intel Xeon).", "r²SCAN single point in our DFT code (152 atoms): 655 s on 16 vCPUs (Intel Xeon)."]}